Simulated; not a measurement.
{"formula": "ScNi5In7", "space_group": "Imm2", "property": "relaxed structure and formation energy", "method": {"name": "r²SCAN", "program": "dft", "known_error": "On alloys and other crystals with few anions or none in our tests, it missed measured formation enthalpies by 0.05 eV per atom and volumes by 1.5% on average. Its competing phases and elements may have used any of our builds. Put on one zero, their energies agreed within 0.13 meV per atom in nine of ten, but about one magnetic run in fifty ended in another state."}, "notes": ["The hull is built from a list of measured and predicted phases of these elements, in the same method. Most of those were relaxed by a learned potential and then loosely by DFT, which in a few left the potential's cell as it was.", "In our tests the cohesive energies of 22 transition metals missed by 0.4 eV per atom on average, and a compound carries its elements' errors in proportion.", "The states at the Fermi level are averaged over about 0.1 eV.", "A label such as Ni1 counts that element's sites, in the structure's order.", "The formation energy is relative to hcp Sc (ferromagnetic in r²SCAN, unlike the real metal; the moments lower that metal by about 40 meV per Sc atom), ferromagnetic fcc Ni and tetragonal In.", "Our list of phases has no other structure of this formula, so none was compared."], "caution": "Some of these results are doubtful; see the notes after them.", "values": {"formation_energy_eV_per_atom": -0.185, "energy_above_hull_meV_per_atom": 113, "cohesive_energy_eV_per_atom": 3.58, "band_gap_eV": 0.0, "states_at_fermi_level_per_eV_per_atom": 0.58, "unenhanced_sommerfeld_coefficient_mJ_per_K2_per_mol_of_atoms": 1.37, "density_g_per_cm3": 8.52, "volume_Å3_per_atom": 17.12, "magnetic_order": "none", "kind_of_order_is_decided_in_this_method": false, "list_of_orders": [{"order": "parallel spins", "energy_meV_per_magnetic_atom": -0.7}, {"order": "no moments", "energy_meV_per_magnetic_atom": 0}], "dimensions_of_bonding": 3, "is_polar": true, "nearest_neighbours_Å": {"Ni–In": 2.59, "Sc–In": 2.94}, "neighbours": {"Sc": "10 In at 2.94 to 3.37 Å and 10 Ni (4 at 3.43, 2 at 3.50 and 4 at 3.55 Å)", "Ni1": "6 In (2 at 2.65, 2 at 2.68 and 2 at 2.77 Å) and 4 Ni at 2.70 Å", "Ni2": "7 In at 2.59 to 2.86 Å, 3 Ni (1 at 2.62, 1 at 2.70 and 1 at 2.74 Å) and 1 Sc at 3.43 Å", "In1": "4 Ni at 2.77 Å, 9 In at 2.88 to 3.46 Å and 1 Sc at 3.09 Å", "In2": "6 Ni (4 at 2.74 and 2 at 2.77 Å), 1 Sc at 2.94 Å and 7 In (1 at 3.07, 2 at 3.39 and 4 at 3.43 Å)", "In3": "4 Ni at 2.60 Å, 6 In (2 at 2.85, 2 at 2.88 and 2 at 3.02 Å) and 2 Sc at 3.37 Å [distorted icosahedron]", "In4": "5 Ni (2 at 2.59, 1 at 2.65 and 2 at 2.81 Å), 6 In at 2.85 to 3.43 Å and 2 Sc at 3.19 Å", "In5": "5 Ni (2 at 2.63, 1 at 2.68 and 2 at 2.86 Å), 8 In (4 at 3.01 to 3.06 and 4 at 3.43 to 3.46 Å) and 1 Sc at 3.04 Å"}, "lowest_mixture_of_other_formulas": [{"formula": "Ni2In3", "space_group": "P-3m1", "share_of_atoms": 0.733, "formation_energy_eV_per_atom": -0.223, "structure_is_from": "the Materials Project"}, {"formula": "Sc3Ni2In4", "space_group": "P-6", "share_of_atoms": 0.195, "formation_energy_eV_per_atom": -0.542, "structure_is_from": "our own calculations"}, {"formula": "ScNi4In", "space_group": "F-43m", "share_of_atoms": 0.072, "formation_energy_eV_per_atom": -0.4, "structure_is_from": "the Materials Project"}], "energy_above_that_mixture_meV_per_atom": 113}, "structure": {"cell": {"a": 5.363, "b": 9.129, "c": 9.094}, "sites": [["Sc", "2a", 0, 0, 0], ["Ni", "2b", 0, 0.5, 0.2533], ["Ni", "8e", 0.2447, 0.2548, 0.743], ["In", "2a", 0, 0, 0.3394], ["In", "2a", 0, 0, 0.6768], ["In", "2b", 0, 0.5, 0.7253], ["In", "4d", 0, 0.3121, 0.4754], ["In", "4d", 0, 0.3323, 0.0118]], "relaxed_in": "r²SCAN", "before_relaxation": {"source": "a guess, made by putting other elements into a known structure and scaling its cell", "space_group": "Imm2", "cell": {"a": 5.413, "b": 9.209, "c": 8.935}, "sites": [["Sc", "2a", 0, 0, 0], ["Ni", "2b", 0, 0.5, 0.2633], ["Ni", "8e", 0.2474, 0.2609, 0.7489], ["In", "2a", 0, 0, 0.3527], ["In", "2a", 0, 0, 0.6664], ["In", "2b", 0, 0.5, 0.7322], ["In", "4d", 0, 0.3075, 0.487], ["In", "4d", 0, 0.3369, 0.0143]]}}, "notes_on_the_results": {"notes": ["DFT reaches this structure both by itself and after a learned potential has taken the relaxation's first steps. No distortion of lower symmetry was looked for, except any that an order of spins or orbitals brings, so the crystal may be unstable against one.", "The magnetic order is undecided, since the lowest states are too close to rank with confidence. One of them has a net moment of 0.4 μB per formula unit, and the values are for another.", "This is the lowest state found from eight collinear starts. The list's distances and energies, per magnetic atom, are from rougher runs with fewer k-points, on the structure relaxed from parallel spins. The differences below zero are too small for those runs to tell, and the lowest had no final run. The atoms that count as magnetic here are 4/5 of the Ni."]}, "run_times": {"relaxation_and_ground_state": ["The learned potential PET-OMat, first guess at the structure, which DFT may not use (13 atoms): 12 s on 4 vCPUs (AMD EPYC).", "r²SCAN single point, 8 runs (13 atoms): from 26 s (160 k-points, light settings) to 69 s (160 k-points, spin-polarised, light settings) on 4 vCPUs (Intel Xeon), summing to 6.4 min.", "r²SCAN single point, 5 runs: from 19 s (13 atoms, 384 k-points) to 61 s (26 atoms, 96 k-points, spin-polarised, light settings) on 16 vCPUs (Intel Xeon), summing to 3.2 min.", "r²SCAN relaxation (13 atoms, 160 k-points, 6 steps): 68 s on 16 vCPUs (Intel Xeon).", "r²SCAN relaxation (13 atoms, 75 k-points, 4 steps): 38 s on 4 vCPUs (Intel Xeon).", "r²SCAN single point with band energies (13 atoms, 180 k-points, bands at 195 k-points): 42 s on 16 vCPUs (Intel Xeon).", "Together these used 1.8 vCPU-hours."]}}